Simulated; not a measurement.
{"formula": "AgAuZn", "space_group": "Imm2", "property": "plasma frequency and Fermi velocity", "method": {"name": "r²SCAN", "program": "The DFT code and BoltzTraP2 26.3.1", "known_error": "In our tests on 28 metals, its plasma frequencies missed the measured ones by 13% in the median and were mostly too high, most of all in the magnets Fe and FeSn, at 1.7 and 2.6 times the measured."}, "notes": ["BoltzTraP2 interpolated the bands from 645 irreducible k-points. The sums over the Fermi surface are at 300 K, without spin–orbit coupling. The plasma frequency is Drude's, unscreened. All electrons are taken to have one mean free path λ, which isn't calculated. Correlations that make electrons heavier are left out."], "caution": "The crystal's structure or ground state is in some doubt; see the notes after the results.", "values": {"plasma_frequency_eV": 8.67, "rms_fermi_velocity_1e5_m_per_s": 13.6, "resistivity_times_mean_free_path_1e-16_ohm_m2": 9.09, "lowest_plasma_frequency_eV": 8.2, "highest_plasma_frequency_eV": 8.95, "resistivity_times_mean_free_path_along_best_axis_1e-16_ohm_m2": 8.47, "resistivity_times_mean_free_path_along_worst_axis_1e-16_ohm_m2": 10.0}, "structure": {"cell": {"a": 3.02, "b": 3.394, "c": 9.488}, "sites": [["Ag", "2a", 0, 0, 0], ["Au", "2a", 0, 0, 0.3108], ["Zn", "2a", 0, 0, 0.6611]], "relaxed_in": "r²SCAN", "starting_structure": "a calculated one from the Alexandria database"}, "ground_state": {"method": "r²SCAN", "program": "dft", "energy_above_hull_meV_per_atom": 43, "magnetic_order": "none"}, "notes_on_the_results": {"notes": ["The plasma frequency is 8.95 eV along a, 8.83 along b and 8.20 along c, with a root mean square of 8.67. On their own k-mesh, these sums have 0.25 states per eV and atom at the Fermi level.", "The resistivity times λ is 8.47 × 10⁻¹⁶ Ω m² along a, 8.88 along b and 10.0 along c, with a harmonic mean of 9.09.", "The remaining notes are on the crystal's structure and ground state.", "The crystal lies 43 meV per atom above another structure of this formula, one built by analogy with a form of CeAuZn, in space group P6_3/mmc."]}, "run_times": {"this_property": ["r²SCAN single point with band energies, 3 runs (3 atoms, 972 k-points): from 10 s (bands at 320 k-points) to 33 s (bands at 645 k-points) on 4 vCPUs, summing to 59 s.", "BoltzTraP2, band interpolation and Boltzmann transport, 2 runs (3 atoms, 3 bands): 7 s (645 irreducible k-points) and 8 s (249 irreducible k-points) on 4 vCPUs (AMD EPYC).", "Together these used 4.9 vCPU-minutes."]}}